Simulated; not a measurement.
{"formula": "Y12InGa6", "space_group": "Im-3", "property": "electric field gradients and quadrupole couplings", "method": {"name": "r²SCAN", "program": "dft", "known_error": "In our tests on 74 crystals, 83 quadrupole couplings of various elements lay typically 10% from the measured ones, and within 25% four times in five, though small ones can be far off."}, "notes": ["The gradients are for atoms at rest. Vzz is the tensor's principal value of largest size. A coupling is the size of eQVzz/h, for the isotope's tabulated quadrupole moment Q (Stone, IAEA, INDC(NDS)-0833, 2021).", "Spin–orbit coupling is left out, which can move the gradients at and beside In. In our tests it moved some heavy elements' by next to nothing, and Bi's in Bi₂Se₃ by over half."], "caution": "Some of these results are doubtful; see the notes after them.", "structure": {"cell": {"a": 10.112}, "sites": [["Y", "24g", 0, 0.1896, 0.2966], ["In", "2a", 0, 0, 0], ["Ga", "12e", 0.1207, 0, 0.5]], "relaxed_in": "r²SCAN", "starting_structure": "a calculated one from the Alexandria database"}, "values": {"sites": {"Y": {"Vzz_1e21_V_per_m2": 3.38, "asymmetry": 0.12}, "In": {"Vzz_1e21_V_per_m2": 0.0}, "Ga": {"Vzz_1e21_V_per_m2": 2.9, "asymmetry": 0.52, "Vzz_axis": "along ⟨100⟩", "isotope": "69Ga", "quadrupole_coupling_size_MHz": 12.0, "highest_NQR_line_MHz": 6.26}}}, "ground_state": {"method": "r²SCAN", "program": "dft", "energy_above_hull_meV_per_atom": 107, "magnetic_order": "none"}, "notes_on_the_results": {"notes": ["By Löwdin's projections, Ga's p orbital along the axis of Vzz holds 0.95 electrons, and the two across it 0.86 each on average. These counts move charge from anions to cations, so they compare only between sites with like neighbours, and to about 0.03 electron. In our tests an imbalance of under 0.2 electron followed the gradient poorly.", "At Y, a coarser mesh of k-points may change the gradient by up to a quarter, or by 0.04 × 10²¹ V/m² where it is small."]}, "run_times": {"this_property": ["r²SCAN single point with electric field gradients, 2 runs (19 atoms): 11 s (6×6×6 k-mesh) and 19 s (8×8×8 k-mesh) on 16 vCPUs (Intel Xeon).", "r²SCAN single point (19 atoms, 6×6×6 k-mesh): 13 s on 16 vCPUs (Intel Xeon).", "Together these used 11 vCPU-minutes."]}}